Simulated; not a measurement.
{"formula": "ScFe2P2", "space_group": "I4/mmm", "property": "orbital make-up of the electronic states", "method": {"name": "r²SCAN, with Löwdin's projections of the states", "program": "our DFT code", "known_error": "In our tests on 61 crystals, our DFT code and VASP agreed within 0.05 eV on a centre and 1 point on a share nine times in ten, but another choice of orbitals often changes a share by 10 to 60% of itself, and typically moves a centre by 0.1 eV, or by 0.3 for an early metal's d and 0.7 for a metal's p."}, "notes": ["Our DFT code projects the states on free atoms' orbitals, made orthogonal by Löwdin's method, and our own script averages over energy, so counts and shares are approximate.", "A shell's centre is the mean energy of the middle 80% of its filled states, over all its element's atoms, and its marks are the means around their 10% and 90% points. Its count includes its share of the bonds, so a formally empty shell has one too.", "Energies are from the Fermi level, and states are counted down to −12 eV, or −17 for Sc 3d and P 3p. A shell may have gaps between its marks, so its centre is a mean and needn't be a level. Weight in a distant band can pull a mark far out, and the centre too.", "Densities of states are of both spins, and are converged to about 5%, except beside narrow peaks and in dips. Those at the Fermi level are averaged over about 0.1 eV, so beside a steep edge they take in its tail.", "The rest of the states lies in shells that aren't named, such as most elements' outer s, or in no orbital, as between the atoms. Most metals' empty p shells aren't projected on, so their neighbours' counts and shares take in part of that weight.", "The d shell of Sc is wide enough to take in part of the neighbours' states, so its weight in the filled states and at the Fermi level can be too high.", "The remaining notes are on the crystal's structure and ground state.", "r²SCAN puts the magnetic metals Cr, Fe and Co too low in energy beside many of their compounds, so one that has been made can seem unstable, most of all where that element is among its competing phases."], "values": {"filled_shells": {"Sc 3d": {"electrons_per_atom": 2.0, "centre_eV": -2.84, "lower_mark_eV": -8.4, "upper_mark_eV": -0.5}, "Fe 3d": {"electrons_per_atom": 7.1, "centre_eV": -2.18, "lower_mark_eV": -5.1, "upper_mark_eV": -0.7}, "P 3p": {"electrons_per_atom": 3.6, "centre_eV": -5.48, "lower_mark_eV": -8.0, "upper_mark_eV": -3.3}}, "states_at_the_fermi_level_per_eV_per_atom": 0.46, "mean_states_per_eV_per_atom_in_ranges_from_the_fermi_level": {"−1.5 to 0 eV": 0.9, "−0.3 to 0 eV": 0.41, "0 to 0.3 eV": 0.38, "0 to 1.5 eV": 0.59}, "shares_at_the_fermi_level_percent": {"Fe 3d": 60, "Sc 3d": 21, "P 3p": 9, "the rest": 10}, "states_at_the_fermi_level_per_eV_per_atom_of_its_element": {"Sc 3d": 0.48, "Fe 3d": 0.68, "P 3p": 0.1}}, "structure": {"cell": {"a": 3.73, "c": 9.069}, "sites": [["Sc", "2a", 0, 0, 0], ["Fe", "4d", 0, 0.5, 0.25], ["P", "4e", 0, 0, 0.3723]], "relaxed_in": "r²SCAN", "starting_structure": "a calculated one from the Open Quantum Materials Database"}, "ground_state": {"method": "r²SCAN", "program": "our DFT code", "energy_above_hull_meV_per_atom": 25, "magnetic_order": "none"}, "notes_on_the_results": {"notes": ["Within 1.5 eV of the Fermi level the density of states, per eV and atom and averaged over about 0.1 eV, is highest (1.87) at −1.45 eV. It stays above half of that from −1.63 to −1.23 eV, which reaches beyond those 1.5 eV. Within 1.5 eV of the Fermi level it is lowest (0.34) at +0.20 eV."]}, "run_times": {"this_property": ["Our DFT code, r²SCAN single point with density of states (5 atoms, 10×10×10 k-mesh, 19×19×19 k-mesh for the density of states): 27 s on 4 vCPUs (AMD EPYC)."]}}